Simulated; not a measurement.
{"formula": "Tl2AgMoCl6", "space_group": "R-3m", "property": "electric field gradients and quadrupole couplings", "method": {"name": "r²SCAN+U+rVV10 (U = 2.7 eV on Mo)", "program": "dft", "known_error": "In our tests on 74 crystals, none a known magnet or with a U, 83 quadrupole couplings lay typically 10% from the measured ones, but small ones can be far off, and in four salts with nearly degenerate d orbitals Fe's Mössbauer splittings were mostly 1.6 to 3 times too large."}, "notes": ["The gradients are for atoms at rest. Vzz is the tensor's principal value of largest size. A coupling is the size of eQVzz/h, for the isotope's tabulated quadrupole moment Q (Stone, IAEA, INDC(NDS)-0833, 2021). A site's number counts its element's sites in the structure's order.", "Spin–orbit coupling is left out, which can move the gradients at and beside Tl. In our tests it moved some heavy elements' by next to nothing, and Bi's in Bi₂Se₃ by over half.", "We haven't compared a gradient at Tl1 and Tl2 with measurement, so the known error doesn't cover it.", "The gradients are those of the magnetic state, whose order, uneven filling of the orbitals or slight distortion can give a site a gradient or an asymmetry that the structure's symmetry forbids. Where it makes a site's atoms differ, the largest is given. An NQR line leaves out the hyperfine field of that order, which would split it.", "The remaining notes are on the crystal's structure and ground state.", "r²SCAN+U+rVV10 can choose the wrong magnetic order, or give one to a crystal that really has none."], "caution": "The crystal's structure or ground state is in some doubt; see the notes after the results.", "values": {"sites": {"Tl1": {"Vzz_1e21_V_per_m2": -0.33, "asymmetry": 0.02}, "Tl2": {"Vzz_1e21_V_per_m2": -0.4, "asymmetry": 0.03}, "Ag": {"Vzz_1e21_V_per_m2": -0.81, "asymmetry": 0.03}, "Mo1": {"Vzz_1e21_V_per_m2": 0.192, "asymmetry": 0.03, "isotope": "95Mo", "quadrupole_coupling_size_MHz": 0.102, "highest_NQR_line_MHz": 0.031}, "Mo2": {"Vzz_1e21_V_per_m2": 0.5, "asymmetry": 0.06, "isotope": "95Mo", "quadrupole_coupling_size_MHz": 0.265, "highest_NQR_line_MHz": 0.079}, "Cl1": {"Vzz_1e21_V_per_m2": 11.7, "asymmetry": 0.0, "Vzz_axis": "along its bonds to Ag and Mo", "isotope": "35Cl", "quadrupole_coupling_size_MHz": 23.1, "highest_NQR_line_MHz": 11.5}, "Cl2": {"Vzz_1e21_V_per_m2": 7.56, "asymmetry": 0.73, "Vzz_axis": "towards a neighbouring Mo", "isotope": "35Cl", "quadrupole_coupling_size_MHz": 14.9, "highest_NQR_line_MHz": 8.11}}}, "structure": {"cell": {"a": 7.046, "c": 37.309}, "sites": [["Tl", "6c", 0, 0, 0.1335], ["Tl", "6c", 0, 0, 0.3021], ["Ag", "6c", 0, 0, 0.4152], ["Mo", "3a", 0, 0, 0], ["Mo", "3b", 0, 0, 0.5], ["Cl", "18h", 0.1644, 0.8356, 0.0379], ["Cl", "18h", 0.1678, 0.8322, 0.4626]], "relaxed_in": "r²SCAN+U+rVV10 (U = 2.7 eV on Mo)", "starting_structure": "a calculated one from the Alexandria database"}, "ground_state": {"method": "r²SCAN+U+rVV10", "program": "dft", "energy_above_hull_meV_per_atom": 10, "magnetic_order": "antiferromagnetic"}, "notes_on_the_results": {"notes": ["By Löwdin's projections, Cl1's p orbital along the axis of Vzz holds 1.71 electrons, and the two across it 1.88 each on average; Cl2's p orbital along the axis of Vzz holds 1.73 electrons, and the two across it 1.86 each on average. These counts move charge from anions to cations, so they compare only between sites with like neighbours, and to about 0.03 electron. In our tests an imbalance of under 0.2 electron followed the gradient poorly.", "The remaining notes are on the crystal's structure and ground state.", "The gap in r²SCAN+U+rVV10 may be too narrow, but a U on Mo or W can also open a gap in a crystal that is really a metal."]}, "run_times": {"this_property": ["r²SCAN+U+rVV10 single point with electric field gradients (40 atoms, 50 k-points, spin-polarised): 1.8 min on 16 vCPUs (Intel Xeon).", "r²SCAN+U+rVV10 single point (40 atoms, 50 k-points, spin-polarised): 3.3 min on 16 vCPUs (Intel Xeon).", "Together these used 82 vCPU-minutes."]}}